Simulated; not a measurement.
{"material": "amorphous Al₄₇Hf₃₉Si₁₄ oxide", "nominal_atomic_percent": {"Al": 17.0, "Hf": 14.1, "O": 63.83, "Si": 5.06}, "how_its_cells_were_made": "The learned potential PET-MAD-S 1.6 cooled 6 melts of about 100 atoms (starting temperature 3900 to 4500 K) at 86 to 98 K/ps, with its pressure corrected to DFT's, to 45% of their starting temperature, and then to 300 K in a few ps. VASP, in r²SCAN+rVV10 without spin, then relaxed each glass's atoms and volume at 0 K. Springs kept the hot anions from pairing. So fast a quench leaves more disorder than a real glass has, and the composition may really crystallise or unmix.", "cell": "Number 4 of 6. One cell's values scatter about the glass's.", "atoms_in_the_cell": {"Al": 18, "Hf": 14, "O": 65, "Si": 5}, "structure": {"method": "A learned potential's quench, last relaxed in r²SCAN+rVV10 by our DFT code.", "cubic_cell_side_angstrom": 10.471, "positions_angstrom": {"Al": [[0.79, 2.56, 3.12], [3.59, 2.18, 9.33], [4.59, 2.15, 1.59], [7.17, 5.32, 3.08], [8.01, 2.29, 9.17], [6.06, 6.23, 5.42], [5.77, 3.23, 4.27], [10.44, 4.73, 1.88], [8.05, 2.35, 2.12], [3.86, 4.79, 9.98], [0.48, 3.66, 9.38], [9.71, 7.89, 9.1], [8.56, 7.96, 0.98], [1.97, 9.19, 8.87], [0.6, 1.17, 9.05], [3.15, 0.02, 6.5], [1.27, 6.09, 8.18], [2.6, 0.35, 3.95]], "Hf": [[7.92, 4.97, 0.06], [5.31, 7.24, 0.77], [2.8, 3.01, 6.4], [5.96, 4.42, 7.8], [9.35, 7.18, 4.0], [2.08, 7.0, 0.63], [10.45, 9.48, 6.22], [10.39, 10.18, 1.7], [7.77, 0.04, 4.42], [4.72, 8.09, 7.54], [9.22, 4.98, 6.86], [3.39, 4.93, 3.25], [5.65, 1.35, 6.62], [6.21, 0.01, 0.39]], "O": [[0.95, 2.74, 4.85], [1.71, 10.2, 5.48], [4.87, 9.97, 6.5], [4.88, 7.43, 2.71], [9.19, 3.13, 6.22], [10.42, 5.64, 5.16], [0.71, 6.36, 1.71], [0.58, 7.93, 5.05], [2.62, 10.4, 9.91], [5.51, 5.11, 4.11], [8.91, 8.95, 7.89], [6.26, 1.4, 1.79], [9.69, 8.97, 0.09], [7.22, 3.54, 3.19], [4.44, 3.09, 3.07], [3.68, 5.83, 1.15], [9.75, 3.06, 2.4], [6.49, 1.6, 4.78], [6.93, 8.55, 0.84], [6.64, 5.82, 1.46], [5.68, 5.26, 9.7], [8.78, 8.86, 5.11], [8.02, 4.41, 8.6], [4.03, 7.54, 9.53], [2.12, 6.48, 6.7], [0.63, 10.08, 8.16], [2.89, 8.97, 7.46], [7.68, 0.43, 9.39], [4.88, 1.11, 10.03], [2.14, 5.42, 9.65], [0.61, 4.45, 7.81], [8.65, 0.66, 2.64], [0.2, 0.88, 0.3], [6.56, 2.42, 8.12], [3.95, 3.24, 0.36], [1.8, 2.47, 9.48], [2.36, 6.51, 3.94], [2.95, 4.37, 5.08], [10.02, 6.69, 7.78], [7.79, 2.92, 0.38], [3.65, 1.41, 7.65], [3.44, 1.42, 5.2], [7.37, 0.18, 6.73], [5.14, 3.31, 6.08], [3.66, 9.47, 3.85], [1.92, 9.02, 1.43], [9.31, 8.45, 2.49], [9.68, 0.74, 5.48], [8.61, 6.82, 10.09], [6.32, 8.89, 8.53], [3.91, 3.82, 8.34], [3.36, 0.87, 1.93], [1.07, 1.89, 7.1], [1.1, 0.8, 3.05], [6.34, 9.44, 3.69], [5.14, 7.76, 5.31], [5.19, 6.19, 7.09], [10.03, 4.51, 0.14], [9.73, 2.34, 8.88], [7.47, 6.63, 4.29], [1.14, 7.69, 9.33], [7.28, 5.19, 6.31], [8.92, 5.62, 2.47], [4.56, 9.3, 0.9], [1.63, 4.0, 2.49]], "Si": [[10.41, 2.13, 5.95], [4.97, 8.57, 3.88], [3.12, 10.07, 0.96], [7.57, 9.82, 8.11], [1.43, 6.51, 5.25]]}}, "density": {"method": "The volume that VASP's r²SCAN+rVV10 gave after the learned potential's quench.", "known_error": "It was 4% from the measured density (root mean square) in 45 oxide glasses and dense films.", "g_per_cm3": 6.02}, "thermal_conductivity": {"method": "Calculated by the harmonic theory of Allen and Feldman, in r²SCAN+rVV10 without spin, by our plane-wave PAW DFT code. That relaxed the cell's atoms again at its volume, to 0.003 eV/Å, and found its force constants by perturbation theory, at 500 eV and Γ. They were interpolated to 4×4×4 wavevectors, with the long-ranged forces of the Born charges. A mode's diffusivity sums its couplings to the others by the heat flux, and we gave that sum's delta function a Gaussian's standard deviation of 1.4 meV, which is four spacings of the lower half of the modes. The modes have Bose–Einstein statistics, and the structure is frozen at every temperature. Anharmonicity, the long free paths of sound waves, any electrons' heat and a film's interfaces are left out.", "known_error": "It usually reads low, and it failed its check on films. For about 55 bulk oxide glasses at room temperature, it gave a median 0.8 of the measured value, and 0.65 to 1.1 for eight in ten. About a quarter of those were measured as diffusivities, which we multiplied by our own heat capacities. For 19 oxide and nitride films the median was 0.8 too, but that range was 0.5 to 1.6, and it predicted the changes between one laboratory's films no better than assuming none. In–Zn and In–Ga–Zn oxides read 0.45 to 0.75, and no oxide of Hf or Zr could be checked. Other temperatures are nearly unchecked, and the cold values can be much lower still, as Si₃N₄'s was at 100 K.", "cautions": ["Some of these results are doubtful; see the notes after them."], "at_300_k_w_per_m_k": 0.959, "along_x_y_and_z_at_300_k_w_per_m_k": [0.884, 1.03, 0.958], "by_temperature_w_per_m_k": {"100 K": 0.43, "150 K": 0.618, "200 K": 0.766, "250 K": 0.877, "300 K": 0.959, "400 K": 1.07, "500 K": 1.13, "600 K": 1.16}, "notes_on_the_results": {"cautions": ["In this cell, some interpolated modes away from Γ are imaginary, and are left out.", "In this cell, halving or doubling the Gaussian changes the value at 100 K by 17%."]}}, "dielectric_response": {"method": "Perturbation theory in r²SCAN+rVV10 by our DFT code, on a shifted 2×2×2 mesh, with the ions' part from the harmonic modes at Γ. One soft mode can dominate that part in a cell.", "known_error": "These weren't themselves checked against measurements. In 356 oxide cells both constants were a median 2% above those of a method in VASP, whose static constant erred by about 25% against measured oxides. That one was 1.6 to 1.8 times too high for five of nine films with much La or Zr, and only 0.4 to 0.6 of the four highest measured constants, those of Nb₂O₅, SrTa₂O₆, LaLuO₃ and a bismuth borate.", "electronic_dielectric_constant": 3.48, "static_dielectric_constant": 17.2, "mean_born_charges_e": {"Al": 2.96, "Hf": 4.72, "O": -2.1, "Si": 3.45}}, "run_times": ["r²SCAN+rVV10 relaxation, perturbation theory with a field and Allen–Feldman sums in our DFT code (102 atoms): 572 s on 16 vCPUs (AMD EPYC)."]}